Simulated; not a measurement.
{"formula": "IrTaO4", "space_group": "I4_1md", "property": "vacancy", "of": {"defect": "Ta vacancy", "charge": 0}, "method": {"name": "r²SCAN supercell, relaxed in a fixed cell", "program": "dft", "known_error": "In 25 pure metals the vacancy's energy was 0.3 eV from the measured one on average and up to 1.1 eV off, and five vacancies other than O's in compounds with a gap were 0.2 to 1.1 eV too low; no alloy or metallic compound was checked, and of magnetic compounds only two oxides, whose O vacancies were 0.3 and 0.9 eV too high."}, "notes": ["Only the neutral defect was calculated, though in a crystal with a gap a charged one may cost less.", "The values leave out spin–orbit coupling.", "The remaining notes are on the crystal's structure and ground state.", "In our tests on compounds of Rh, Ir, Pd, Pt or Au with oxygen or a halogen, the gap in r²SCAN was typically 30 to 50% narrower than HSE06's, which may itself be too wide.", "With spin–orbit coupling a gap in r²SCAN is usually too narrow, so it needn't be nearer the real one than the gap without."], "values": {"formation_energy_with_its_atom_put_in_its_element_eV": null, "element_as": null, "change_of_net_moment_muB": null}, "structure": {"cell": {"a": 6.756, "c": 5.97}, "sites": [["Ir", "4a", 0, 0, 0], ["Ta", "4a", 0, 0, 0.4809], ["O", "8b", 0, 0.1978, 0.7387], ["O", "8b", 0, 0.2054, 0.2591]], "relaxed_in": "r²SCAN", "starting_structure": "a calculated one from the Alexandria database"}, "ground_state": {"method": "r²SCAN", "program": "dft", "energy_above_hull_meV_per_atom": 95, "magnetic_order": "none"}, "notes_on_the_results": {"notes": ["Its energy isn't settled. It changes the moments of atoms over 5.5 Å away by up to 0.3 μB, so either its own holes or electrons have settled far from it, or the whole supercell has turned magnetic. In a supercell of 96 atoms that repeats every 11.3 Å, the calculation gave 8.84 eV for the vacancy, against bcc Ta (space group Im-3m). That is after 0.15 eV was taken off, by an estimate, for electrons or holes that crowd the bands. The cell's net moment changed by 2.54 μB. A lone vacancy's energy in this crystal may be very different, so nothing here counts as a value. A learned potential (PET-OMat) gave DFT its first guess. Nine further starting structures for DFT had a new bond or two between the vacancy's anions, or one anion moved into the empty site. Those gave no clearly lower form."]}, "run_times": {"this_property": ["The learned potential PET-OMat, relaxations of a supercell with a vacancy (95 atoms, 1 defect position): 61 s on 16 vCPUs (Intel Xeon).", "r²SCAN relaxation in a fixed cell, 21 runs (4 k-points): from 32 s (96 atoms, 7 steps) to 1.9 min (95 atoms, 26 steps) on 16 vCPUs (AMD EPYC), summing to 21 min.", "r²SCAN single point, 42 runs (95 atoms, spin-polarised): from 28 s (4 k-points) to 1.9 min (3×3×3 k-mesh) on 16 vCPUs (AMD EPYC), summing to 29 min.", "r²SCAN single point, 2 runs (12 atoms): 3 s (32 k-points) and 9 s (6×6×6 k-mesh) on 4 vCPUs.", "Together these used 14 vCPU-hours.", "Its runs, timed or not, include those on the perfect crystal, but not any shared ones behind its element's energy."]}}